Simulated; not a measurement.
{"formula": "Ti2VGaC", "space_group": "P4/mmm", "property": "electric field gradients and quadrupole couplings", "method": {"name": "r²SCAN", "program": "dft", "known_error": "In our tests on 74 crystals, none a known magnet or with a U, 83 quadrupole couplings lay typically 10% from the measured ones, but small ones can be far off, and in four salts with nearly degenerate d orbitals Fe's Mössbauer splittings were mostly 1.6 to 3 times too large."}, "notes": ["The gradients are for atoms at rest. Vzz is the tensor's principal value of largest size. A coupling is the size of eQVzz/h, for the isotope's tabulated quadrupole moment Q (Stone, IAEA, INDC(NDS)-0833, 2021).", "The gradients are those of the magnetic state, whose order, uneven filling of the orbitals or slight distortion can give a site a gradient or an asymmetry that the structure's symmetry forbids. Where it makes a site's atoms differ, the largest is given. An NQR line leaves out the hyperfine field of that order, which would split it.", "The remaining notes are on the crystal's structure and ground state.", "r²SCAN can give a metal moments that are too large, or that the real one lacks, and can choose the wrong order."], "caution": "Some of these results are doubtful; see the notes after them.", "values": {"sites": {"Ti": {"Vzz_1e21_V_per_m2": -12.1, "asymmetry": 0.12, "isotope": "49Ti", "quadrupole_coupling_size_MHz": 72.4, "highest_NQR_line_MHz": 15.5}, "V": {"Vzz_1e21_V_per_m2": -14.3, "asymmetry": 0.0, "isotope": "51V", "quadrupole_coupling_size_MHz": 18.0, "highest_NQR_line_MHz": 3.85}, "Ga": {"Vzz_1e21_V_per_m2": -0.47, "asymmetry": 0.0, "Vzz_axis": "along c", "isotope": "69Ga", "quadrupole_coupling_size_MHz": 1.95, "highest_NQR_line_MHz": 0.975}, "C": {"Vzz_1e21_V_per_m2": -0.7, "asymmetry": 0.0}}}, "structure": {"cell": {"a": 4.165, "c": 3.963}, "sites": [["Ti", "2e", 0, 0.5, 0.5], ["V", "1a", 0, 0, 0], ["Ga", "1c", 0.5, 0.5, 0], ["C", "1b", 0, 0, 0.5]], "relaxed_in": "r²SCAN", "starting_structure": "a calculated one from the Alexandria database"}, "ground_state": {"method": "r²SCAN", "program": "dft", "energy_above_hull_meV_per_atom": 70, "magnetic_order": "antiferromagnetic"}, "notes_on_the_results": {"notes": ["By Löwdin's projections, Ga's p orbital along the axis of Vzz holds 0.93 electrons, and the two across it 0.94 each on average. These counts move charge from anions to cations, so they compare only between sites with like neighbours, and to about 0.03 electron. In our tests an imbalance of under 0.2 electron followed the gradient poorly.", "At Ti, V and C, a coarser mesh of k-points may change the gradient by up to a quarter, or by 0.04 × 10²¹ V/m² where it is small."]}, "run_times": {"this_property": ["r²SCAN single point with electric field gradients, 2 runs (10 atoms, spin-polarised): 11 s (1,352 k-points) and 26 s (2,744 k-points) on 16 vCPUs (AMD EPYC).", "r²SCAN single point (10 atoms, 648 k-points, spin-polarised): 69 s on 4 vCPUs (Intel Xeon).", "Together these used 14 vCPU-minutes."]}}